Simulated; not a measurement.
{"step": "MoO2F2* → MoO2F* + F*", "covered_by": "CH3*, 8 in the cell, or 7.1 a nm²", "face": "Mo(110)", "about": "Part of a network of reactions for the thermal atomic layer deposition of Mo on itself. The slab was cut from the crystal at rev-vdW-DF2's lattice (a = 3.149 Å), and is 6.7 Å thick, with its lowest 50% of atoms held. In rev-vdW-DF2's tests of this slab with Cl, CO and an adatom, a finer k-mesh than the energies' moved an energy of adsorption by up to 0.03 eV (1.5%), a wider cell (where the site was the same) by 0.02 eV (0.8%), and more held layers by 0.02 eV (0.9%), where the percentages are of those energies' mean size. ", "method": "Plane-wave PAW DFT in our DFT code. rev-vdW-DF2 made the structures and vibrations, from starts that learned potentials proposed, and r²SCAN+rVV10, optB88-vdW and RPBE are single points on those structures. optB88-vdW is close kin to rev-vdW-DF2, so their agreement shows little. RPBE has no dispersion, so it binds large fragments too weakly, to the slab and to each other. A star marks what is adsorbed. Energies are electronic, with no zero-point energy unless they say so. PET-MAD ran with D3 dispersion. The slab is Mo64, with its lowest 32 atoms held, in a cell of 1.12 nm² by 22.5 Å, with a dipole correction. Its k-mesh is 2×2 shifted for structures and 3×3 for energies, which are extrapolated from a Gaussian smearing of 0.2 eV. Each energy had a search for lower electronic states. rev-vdW-DF2's also tested for a magnet, and the other methods have spin only where it found one. In a bond or a structure the slab's atoms are marked (s) and the layer's (l), and z is from the slab's highest atom under the layer alone. Atoms count as bonded within 1.22 times the sum of their covalent radii plus 0.1 Å, and hollows of different stacking aren't told apart. Wavenumbers are with the slab held still, so by the reduced mass the stretch of a bond to one of its atoms is too low, by up to about half where that atom is much the lighter. The layer is held still too, so the stretch of a heavy atom's bond to one of its light atoms can be several times too low. The layer's copies are spectators, and whatever the equation names is added to them. Every structure has that same count, which stay whole on the slab but are arranged anew, and its energy is taken against the layer alone, as its own search arranged it, which needn't be the lowest way. What is added can squeeze the spectators into the rest of a small cell, which can cost more than on a wide face at this coverage. Only a metal atom that is added, bare or in a complex, may bond to spectators, and not if one of its ligands is their like. Any other bond to one counts as another species, and so as another step. Whether such a layer would form, or last at a process's temperature, isn't tested here. Each reactant and product is at its lowest found, in a cell of its own with the whole layer. But MoO2F2* was sought by landing the free molecule, so a lower form may lie behind a barrier. A path may pass through such a form, and the values still count from the given one.", "the_layer_alone_in_rev-vdW-DF2": {"copies_by_their_bonds": {"C to 2 Mo; H to 1 Mo": 3, "C to 3 Mo": 3, "C to 2 Mo": 2}}, "search": "The learned potential PET-MAD began 18 scans and 40 guesses with the bonds half made, tried tops in 80 further arrangements of the spectators, and refined the lowest. DFT tried 3 of its lowest paths, and a lower one may exist. Moves between sites, of the spectators too, are taken to be faster than the step.", "known_errors": ["Against 15 barriers of small molecules on Ru, Rh, Ir and NiAl, derived from measurements (three are those of functionals that match molecular beams, one of them RPBE), the mean absolute error was 0.41 eV (46% of the mean size) in rev-vdW-DF2, 0.50 (55%) in r²SCAN+rVV10, 0.35 (39%) in optB88-vdW and 0.16 (18%) in RPBE. On average rev-vdW-DF2 put the 7 from the gas 0.56 eV (77%) too low, the 5 splittings on the surface 0.29 eV (31%) too low and the 3 recombinations 0.28 eV (22%) too high. In rev-vdW-DF2, 29 differences between them of over 0.2 eV (0.87 on average) were 58% off, and 86% had the right sign. So rev-vdW-DF2 missed our pass mark (0.2 eV and 25%, with differences under 50% off and 85% right in sign). RPBE met it. Trends between faces are barely tested. No measured case had a halogen, a precursor or a large ligand, or was on Mo or a silicide.", "In all 26 whole reactions that were checked against tabulated enthalpies (of metal halides, carbonyls and RuO₄), all four methods put the way from the gaseous precursor to the film too far uphill, by a mean 1.6 to 1.9 eV a molecule (47% to 57% of the mean size). Their spread doesn't show this error, and how it's shared among the steps is unknown.", "That check is of clean faces. Among spectators only two values were checked, water's binding among O on Ru and CO's barrier to burning among O on Rh (with 0.44 of a layer, against the measured 0.5), and the mean absolute error was 0.18 eV (20% of the mean size) in rev-vdW-DF2, 0.33 (37%) in r²SCAN+rVV10, 0.18 (21%) in optB88-vdW and 0.27 (30%) in RPBE. These are too few for a pass.", "A lower arrangement may exist. A fragment that is no step's reactant has seldom had such a start.", "Of 161 random states and tops on covered faces, a search twice as long from another seed found one lower by over 0.1 eV for 29 (18%), by 1.12 eV at most, and only a higher one for 25. It found one for 1 of the 2 that had none.", "In 14 random cases with no spin in the narrower cells, VASP's r²SCAN+rVV10 gave the saddles' heights over their two ends within 0.008 eV of this program's on average (1.0% of their mean size), and 0.04 eV at worst."], "outcome": "The top is a saddle that was converged on DFT's forces, with a negative curvature along its mode. DFT relaxations from its two sides gave the structures before and after it. Those could stop at 0.05 eV/Å, so either may be a shelf and no true minimum.", "top_above_the_reactants_eV": {"covered": {"rev-vdW-DF2": 1.01, "r²SCAN+rVV10": 0.92, "optB88-vdW": 0.95, "RPBE": 1.06, "range": "0.14 eV, 14% of their mean size (0.09 eV without RPBE)"}, "clean": {"rev-vdW-DF2": 0.45, "r²SCAN+rVV10": 0.43, "optB88-vdW": 0.42, "RPBE": 0.48}}, "top_above_the_free_molecule_eV": {"covered": {"rev-vdW-DF2": -2.02, "r²SCAN+rVV10": -2.66, "optB88-vdW": -2.06, "RPBE": 0.27, "range": "2.93 eV, 167% of their mean size (0.64 eV without RPBE)", "signs": "differ, but only by RPBE's"}, "clean": {"rev-vdW-DF2": -3.6, "r²SCAN+rVV10": -4.11, "optB88-vdW": -3.66, "RPBE": -2.03}}, "rise_of_the_top_from_the_clean_face_eV": {"rev-vdW-DF2": 1.59, "r²SCAN+rVV10": 1.44, "optB88-vdW": 1.61, "RPBE": 2.3, "range": "0.86 eV, 50% of their mean size (0.17 eV without RPBE)", "signs": "agree"}, "entrance": "PET-MAD pressed the molecule through the layer onto the slab and lifted it off in several ways, and DFT relaxed only the highest point of the lowest one or two, with the height of its centre held and springs that keep its bonds from stretching far, which can raise it. A point whose layer then moved by over 0.8 Å is passed over, so the easiest way in may be lower. It lay 4.9 Å from the slab, and at -0.21 eV against the free molecule in rev-vdW-DF2. So no clear barrier over the gas was seen, but the potential may hide one further in.", "rates": {"about": "By transition-state theory, at kT/h over the highest in free energy of the top and the two sides, with no tunnelling, diffusion or count of equivalent paths. Where two fragments meet, a constant is per site, and is to be multiplied by both coverages. The adsorbate's atoms vibrate harmonically on a rigid slab, with imaginary modes and those under 50 cm⁻¹ raised to that, which understates the entropy of what is loosely bound. They leave out the layer's own vibrations and the entropy of its arrangements. The products apart have no energy here, so no rise to them is counted.", "°C": [200, 300, 400], "forward": {"rev-vdW-DF2_zero_point_change_to_the_top_eV": -0.03, "rev-vdW-DF2_prefactor_over_the_top_at_300_°C_per_s": "7.8e+12", "log10_rate_constant_per_s": {"rev-vdW-DF2": [2.5, 4.3, 5.6], "r²SCAN+rVV10": [3.4, 5.1, 6.3], "optB88-vdW": [3.1, 4.8, 6.0], "RPBE": [1.9, 3.8, 5.2], "range": [1.5, 1.3, 1.1], "range_without_RPBE": [0.9, 0.8, 0.7]}}, "from_the_gas": {"about": "Of an ideal gas that is trapped at every collision, and then either leaves or takes this step, on 15 sites a nm². It assumes a free way to where the path begins, which may be a ready hole in the layer, so the real chance may be orders of magnitude lower.", "collisions_per_site_and_s_at_10_Pa": [6300.0, 5700.0, 5300.0], "log10_chance_per_collision_if_the_way_in_is_free": {"rev-vdW-DF2": [0.0, 0.0, 0.0], "r²SCAN+rVV10": [0.0, 0.0, 0.0], "optB88-vdW": [0.0, 0.0, 0.0], "RPBE": [-8.9, -8.2, -7.7], "range": [8.9, 8.2, 7.7], "range_without_RPBE": [0.0, 0.0, 0.0]}}}, "in_rev-vdW-DF2": {"apart": {"MoO2F2*": "Mo to 4 Mo; O to 3 Mo (×2)"}, "along_the_path": {"before": {"eV_against_the_top_on_the_structures_mesh": -0.16, "parting_Mo1–F2_Å": 2.52, "bonded": "Mo to 4 Mo; F to 2 Mo; O to 3 Mo (×2)"}, "top": {"eV_against_the_top_on_the_structures_mesh": 0.0, "parting_Mo1–F2_Å": 3.04, "bonded": "Mo to 4 Mo; F to 2 Mo; O to 3 Mo (×2)"}, "after": {"eV_against_the_top_on_the_structures_mesh": -0.03, "parting_Mo1–F2_Å": 3.3, "bonded": "Mo to 4 Mo; F to 3 Mo; O to 3 Mo (×2)"}}, "at_the_top": {"bonds_to_the_slab_Å": {"Mo1–Mo(s)": [2.49, 2.68, 2.8, 2.99], "F2–Mo(s)": [2.11, 2.27], "O4–Mo(s)": [2.09, 2.15, 2.35], "O5–Mo(s)": [2.06, 2.11, 2.31]}, "own_bonds_Å": {"Mo1–F3": 1.89, "Mo1–O4": 2.02, "Mo1–O5": 2.04}, "bader_charge_e": -2.35, "bader_charges_e": {"Mo1": 1.21, "F2": -0.72, "F3": -0.65, "O4": -1.09, "O5": -1.1}, "work_function_eV": {"the_layer_alone": 3.7, "with_it": 4.2}, "wavenumbers_cm-1": "72 96 115 130 145 205 222 347 365 374 391 411 517 541 605", "to_the_nearest_spectators_Å": ["O4–H(l) 2.23", "F2–H(l) 2.24", "O5–H(l) 2.25"], "structure_Å": "Mo1 0.00 0.00 1.83; F2 2.50 1.70 1.47; F3 0.34 1.06 3.36; O4 -1.89 -0.43 1.28; O5 0.35 -1.93 1.28; Mo(s) -0.88 -1.39 -0.29; Mo(s) -1.71 1.31 0.04; Mo(s) 1.92 -1.35 -0.02; Mo(s) 0.94 1.22 -0.12; Mo(s) 3.69 1.22 -0.20; Mo(s) -3.55 -1.29 -0.15; Mo(s) 0.09 -3.91 0.12; H(l) -3.84 -0.99 2.22; H(l) 4.59 1.89 2.26; H(l) 1.27 -3.57 2.52"}}, "doubts": ["Some of these results are doubtful; see the notes after them."], "notes_on_the_results": {"doubts": ["On PET-MAD 37 of 112 starts of MoO2F2* on the clean face broke up, so it may split as it lands. Its state is only the lowest that stayed whole.", "On a rigid slab the saddle has no imaginary mode, so its lowest one is left out of the rates."]}, "run_times": ["a search for a fragment's layers with the learned potential PET-MAD (128 atoms): 2,259 s on 16 vCPUs (AMD EPYC).", "anneals by molecular dynamics, and relaxations with a learned potential, and not DFT (96 atoms): 105 s on one shared H100.", "relaxations with a learned potential, and not DFT (96 atoms): 1 s on one shared H100.", "rev-vdW-DF2 relaxation of a slab in our DFT code, 5 runs (96 atoms): 73 to 215 s each on 16 vCPUs (AMD EPYC, Intel Xeon).", "rev-vdW-DF2 single point on a slab in our DFT code, with a search for lower electronic states, 4 runs (96 to 101 atoms): 28 to 428 s each on 16 vCPUs (AMD EPYC).", "a search for a fragment's poses with the learned potential PET-MAD (69 atoms): 888 s on 16 vCPUs (AMD EPYC).", "a search for a step's saddles with the learned potential PET-MAD, 2 runs (69 to 101 atoms): 640 to 2,402 s each on 16 vCPUs (AMD EPYC).", "a search for a fragment's poses among spectators with the learned potential PET-MAD (101 atoms): 798 s on 16 vCPUs (AMD EPYC).", "rev-vdW-DF2 search for a saddle and its ends in our DFT code, with the learned potential PET-MAD choosing the steps (101 atoms): 2,405 s on 16 vCPUs (Intel Xeon).", "r²SCAN+rVV10 single point on a slab in our DFT code, with a search for lower electronic states, 2 runs (96 to 101 atoms): 223 to 336 s each on 16 vCPUs (AMD EPYC, Intel Xeon).", "optB88-vdW single point on a slab in our DFT code, with a search for lower electronic states, 2 runs (96 to 101 atoms): 50 to 227 s each on 16 vCPUs (AMD EPYC, Intel Xeon).", "RPBE single point on a slab in our DFT code, with a search for lower electronic states, 2 runs (96 to 101 atoms): 48 to 133 s each on 16 vCPUs (AMD EPYC, Intel Xeon).", "rev-vdW-DF2 force constants of an adsorbate by finite differences in our DFT code (101 atoms): 737 s on 16 vCPUs (Intel Xeon)."]}